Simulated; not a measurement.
{"formula": "Mg5Pt4In", "space_group": "P4/mmm", "property": "relaxed structure and formation energy", "method": {"name": "r²SCAN", "program": "our DFT code", "known_error": "On alloys and other crystals with few anions or none in our tests, it missed measured formation enthalpies by 0.05 eV per atom and volumes by 1.5% on average. Its competing phases and elements may have used any of our builds. Put on one zero, their energies agreed within 0.13 meV per atom in nine of ten, but about one magnetic run in fifty ended in another state."}, "notes": ["The values with spin–orbit coupling rest on a further run, with no atom moved. All the others leave it out. In our tests on six compounds, our DFT code and VASP differed by 0.01 eV per atom on average in the coupling's effect on the formation energy.", "The hull is built from a list of measured and predicted phases of these elements, in the same method. Most of those were relaxed by a learned potential and then loosely by DFT, which in a few left the potential's cell as it was.", "In our tests the cohesive energies of 22 transition metals missed by 0.4 eV per atom on average, and a compound carries its elements' errors in proportion.", "The states at the Fermi level are averaged over about 0.1 eV.", "A label such as Mg1 counts that element's sites, in the structure's order.", "The formation energy is relative to hcp Mg, fcc Pt and tetragonal In.", "Our list of phases has no other structure of this formula, so none was compared."], "caution": "Some of these results are doubtful; see the notes after them.", "values": {"formation_energy_eV_per_atom": -0.767, "energy_above_hull_meV_per_atom": 37, "cohesive_energy_eV_per_atom": 4.13, "band_gap_eV": 0.0, "states_at_fermi_level_per_eV_per_atom": 0.22, "unenhanced_sommerfeld_coefficient_mJ_per_K2_per_mol_of_atoms": 0.52, "density_g_per_cm3": 10.07, "volume_Å3_per_atom": 16.77, "magnetic_order": "none", "formation_energy_with_spin_orbit_eV_per_atom": -0.736, "band_gap_with_spin_orbit_eV": 0.0, "states_at_fermi_level_with_spin_orbit_per_eV_per_atom": 0.22, "dimensions_of_bonding": 3, "is_polar": false, "nearest_neighbours_Å": {"Mg–Pt": 2.7, "In–In": 3.02}, "neighbours": {"Mg1": "8 Pt at 2.73 Å and 4 Mg at 3.02 Å", "Mg2": "8 Pt (4 at 2.73 and 4 at 2.75 Å) and 4 Mg at 3.02 Å", "Mg3": "4 Pt at 2.70 Å, 4 Mg at 3.02 Å and 4 In at 3.21 Å", "Pt1": "8 Mg at 2.73 Å and 4 Pt at 3.02 Å", "Pt2": "8 Mg (4 at 2.70 and 4 at 2.75 Å) and 4 Pt at 3.02 Å", "In": "4 In at 3.02 Å and 8 Mg at 3.21 Å [cuboctahedron]"}, "lowest_mixture_of_other_formulas": [{"formula": "MgPt", "space_group": "P4/mmm", "share_of_atoms": 0.48, "formation_energy_eV_per_atom": -0.912, "structure_is_by_analogy": true}, {"formula": "Mg7Pt4In5", "space_group": "P-6m2", "share_of_atoms": 0.32, "formation_energy_eV_per_atom": -0.631, "structure_is_from": "our own calculations"}, {"formula": "Mg3Pt2", "space_group": "C2/c", "share_of_atoms": 0.2, "formation_energy_eV_per_atom": -0.82, "structure_is_from": "our own calculations"}], "energy_above_that_mixture_meV_per_atom": 37}, "structure": {"cell": {"a": 3.023, "c": 18.341}, "sites": [["Mg", "1a", 0, 0, 0], ["Mg", "2g", 0, 0, 0.1849], ["Mg", "2g", 0, 0, 0.3695], ["Pt", "2h", 0.5, 0.5, 0.0927], ["Pt", "2h", 0.5, 0.5, 0.2795], ["In", "1d", 0.5, 0.5, 0.5]], "relaxed_in": "r²SCAN", "before_relaxation": {"source": "a calculated one from the Alexandria database", "space_group": "P4/mmm", "cell": {"a": 3.246, "c": 16.439}, "sites": [["Mg", "1a", 0, 0, 0], ["Mg", "2g", 0, 0, 0.1837], ["Mg", "2g", 0, 0, 0.3658], ["Pt", "2h", 0.5, 0.5, 0.0921], ["Pt", "2h", 0.5, 0.5, 0.2785], ["In", "1d", 0.5, 0.5, 0.5]]}}, "notes_on_the_results": {"notes": ["DFT reaches this structure both by itself and after a learned potential has taken the relaxation's first steps. No distortion of lower symmetry was looked for, except any that an order of spins or orbitals brings, so the crystal may be unstable against one.", "The crystal's relaxation moved far from the starting structure.", "No lower state came from starting with parallel spins."]}, "run_times": {"relaxation_and_ground_state": ["The learned potential PET-MAD, first guess at the structure, which DFT may not use (10 atoms): 13 s on 4 vCPUs (AMD EPYC).", "Our DFT code, r²SCAN single point, 6 runs (10 atoms): from 10 s (50 k-points, spin-polarised) to 20 s (512 k-points) on 4 vCPUs (AMD EPYC), summing to 80 s.", "Our DFT code, r²SCAN relaxation, 3 runs (10 atoms): from 7 s (242 k-points, 5 steps) to 18 s (256 k-points, 12 steps) on 16 vCPUs (AMD EPYC), summing to 35 s.", "Our DFT code, r²SCAN relaxation (10 atoms, 98 k-points, 5 steps): 14 s on 4 vCPUs (AMD EPYC).", "Our DFT code, r²SCAN single point with band energies (10 atoms, 324 k-points, bands at 162 k-points): 9 s on 16 vCPUs (AMD EPYC).", "Our DFT code, r²SCAN single point with density of states (10 atoms, 98 k-points, 784-point k-mesh for the density of states): 17 s on 4 vCPUs (AMD EPYC).", "Our DFT code, r²SCAN+SOC single point with density of states (10 atoms, 98 k-points, 784-point k-mesh for the density of states): 19 s on 16 vCPUs (AMD EPYC).", "Together these used 25 vCPU-minutes."]}}